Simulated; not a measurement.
{"formula": "Nd3ScO6", "space_group": "R-3", "property": "relaxed structure and formation energy", "method": {"name": "r²SCAN", "program": "our DFT code", "known_error": "On compounds of trivalent lanthanides with 4f in the core in our tests, it missed measured volumes by 1.5% and five formation enthalpies by 0.1 eV per atom on average. Its competing phases and elements may have used any of our builds. Put on one zero, their energies agreed within 0.13 meV per atom in nine of ten, but about one magnetic run in fifty ended in another state."}, "notes": ["A learned potential took the relaxation's first steps, and DFT finished it. No distortion of lower symmetry was looked for, except any that an order of spins or orbitals brings, so the crystal may be unstable against one.", "The hull is built from a list of measured and predicted phases of these elements, in the same method. Most of those were relaxed by a learned potential and then loosely by DFT, which in a few left the potential's cell as it was.", "A label such as Sc1 counts that element's sites, in the structure's order.", "The formation energy is relative to double hcp Nd, hcp Sc (ferromagnetic in r²SCAN, unlike the real metal; the moments lower that metal by about 40 meV per Sc atom) and O₂ molecules.", "Our list of phases has no other structure of this formula, so none was compared.", "Nd is calculated as trivalent, with its 4f electrons held in the core, so their moment and levels are left out. Its PAW file is pslibrary's, regenerated with an added f projector that was set by agreement with VASP.", "Holding 4f in the core leaves false steps in formation energy from one lanthanide to the next. In our tests against measurement, and relative to La₂O₃, the sesquioxides in plain r²SCAN are bound too weakly by 0.4 eV for each Pr, 0.25 for Nd and 0.1 for Sm, and too strongly by up to 0.1 for Tb to Er and 0.2 for Tm. Gd's and Lu's, with 4f in the valence, are 0.15 and 0.2 too weak on that scale. The steps are smaller in alloys. The energy above the hull mostly cancels these steps. A frozen 4f shell overstates the lanthanides' contraction. In our r²SCAN tests against measured cells, insulators' volumes were typically 2% too large with Pr or Nd and 1 to 2% too small with Dy to Tm, against 0.5% too large with Y, La or Lu.", "The gap in r²SCAN is usually too narrow, but the 4f levels that are left out, above all Pr's and Tb's, can really lie inside a wide gap, and make the real one narrower still."], "structure": {"cell": {"a": 9.827, "c": 11.278}, "sites": [["Nd", "18f", 0.0406, 0.267, 0.2049], ["Sc", "3a", 0, 0, 0], ["Sc", "3b", 0, 0, 0.5], ["O", "18f", 0.0275, 0.1827, 0.8846], ["O", "18f", 0.0286, 0.2043, 0.4051]], "relaxed_in": "r²SCAN", "before_relaxation": {"source": "a calculated one from the Alexandria database", "space_group": "R-3", "cell": {"a": 9.865, "c": 11.359}, "sites": [["Nd", "18f", 0.0406, 0.2668, 0.2055], ["Sc", "3a", 0, 0, 0], ["Sc", "3b", 0, 0, 0.5], ["O", "18f", 0.0273, 0.1827, 0.8837], ["O", "18f", 0.029, 0.2053, 0.4052]]}}, "values": {"formation_energy_eV_per_atom": -3.683, "energy_above_hull_meV_per_atom": 19, "band_gap_eV": 4.81, "gap_is_direct": false, "least_direct_gap_eV": 4.89, "density_g_per_cm3": 6.06, "volume_Å3_per_atom": 15.72, "magnetic_order_without_4f_moments": "none", "dimensions_of_bonding": 3, "is_polar": false, "nearest_neighbours_Å": {"Sc–O": 2.12, "Nd–O": 2.33}, "neighbours": {"Nd": "6 O at 2.33 to 2.44 Å", "Sc1": "6 O at 2.12 Å [ScO₆ octahedron, angles 86 to 94°]", "Sc2": "6 O at 2.17 Å [ScO₆ octahedron, angles 82 to 98°]", "O1": "1 Sc at 2.12 Å and 3 Nd (1 at 2.37 and 2 at 2.39 Å)", "O2": "1 Sc at 2.17 Å and 3 Nd (1 at 2.33, 1 at 2.42 and 1 at 2.44 Å)"}, "shortest_distances_of_other_pairs_Å": {"Nd–Sc": 3.37, "Nd–Nd": 3.6}, "lowest_mixture_of_other_formulas": [{"formula": "Nd2O3", "space_group": "Ia-3", "share_of_atoms": 0.5, "formation_energy_eV_per_atom": -3.616, "structure_is_from": "the Materials Project"}, {"formula": "NdScO3", "space_group": "Pnma", "share_of_atoms": 0.5, "formation_energy_eV_per_atom": -3.788, "structure_is_from": "the Materials Project"}], "energy_above_that_mixture_meV_per_atom": 19}, "notes_on_the_results": {"notes": ["Through its 6 O, Nd shares edges with 4 Nd and 2 Sc, and corners with 4 Nd (Nd–O–Nd 118 to 125°) and 2 Sc. Through its 6 O, each Sc shares edges with 6 Nd, and corners with 6 Nd.", "The relaxed crystal is itself among the listed phases, one built by analogy with a form of Ho₃ScO₆.", "No moments survive from a start with parallel spins.", "The band gap is indirect, from a point near k = (0.21, 0.64, 0) to Γ. The least direct gap lies at the zone-boundary point k = (0.5, 0.5, 0). Here k is in the reciprocal axes of the conventional cell."]}, "run_times": {"relaxation_and_ground_state": ["The learned potential PET-OMat, first guess at the structure, which DFT may not use (20 atoms): 7 s on 4 vCPUs (AMD EPYC).", "Our DFT code, r²SCAN single point (20 atoms, 32 k-points, spin-polarised): 26 s on 4 vCPUs (Intel Xeon).", "Our DFT code, r²SCAN single point (20 atoms, 128 k-points): 13 s on 16 vCPUs (Intel Xeon).", "Our DFT code, r²SCAN relaxation (20 atoms, 32 k-points, 5 steps): 9 s on 16 vCPUs (Intel Xeon).", "Our DFT code, r²SCAN single point with band energies, 2 runs (20 atoms, 32 k-points): 12 s (bands at 68 k-points) and 17 s (bands at 55 k-points) on 16 vCPUs (Intel Xeon).", "Together these used 16 vCPU-minutes."]}}